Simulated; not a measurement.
{"formula": "GaP", "space_group": "F-43m", "property": "electronic permittivity and Born charges", "method": {"name": "HSE06 perturbation theory, with the ions held, on the structure from r²SCAN", "program": "dft", "known_error": "In our tests of HSE06 on 19 crystals without moments, the electronic permittivity was typically 2% from the measured one, and at worst 35% too low."}, "notes": ["The indices and the reflectance, at normal incidence, hold well below the gap and above the vibrations, and the polarisability is by Clausius and Mossotti's relation.", "The structure's stability wasn't tested in HSE06.", "The remaining notes are on the crystal's structure and ground state.", "The gap in r²SCAN is typically 20 to 30% too narrow, by our tests."], "values": {"electronic_permittivity": 8.88, "refractive_index": 2.98, "principal_refractive_indices": [2.98, 2.98, 2.98], "birefringence": 0.0, "reflectance_below_the_gap": 0.247, "electronic_polarisability_Å3_per_formula_unit": 7.0, "electronic_permittivity_tensor": [[8.88, 0, 0], [0, 8.88, 0], [0, 0, 8.88]], "born_charges_e": [{"site": "Ga", "mean": 2.19}, {"site": "P", "mean": -2.19}]}, "measured": ["The measured electronic permittivity is 9.11, at 300 K (quoted by Skelton et al., arXiv:2005.00277, 2020).", "The measured refractive index is 3.014, for light of 4,000 nm, by minimum deviation in a prism, on a single crystal (Bond, Journal of Applied Physics, 1965).", "An index that is measured with visible or near-infrared light lies above its long-wavelength limit, and the more so the nearer the light is to the gap.", "Measured: electronic permittivity 9.11 (zincblende, 300 K, derived from refractive index data).", "Measured: electronic permittivity 9.1 (300 K).", "Measured: electronic permittivity 8.9 (zincblende).", "Measured: refractive index 3.2 (sphalerite).", "Measured: refractive index 3.31 (typical value).", "Measured: refractive index 3.3 (300 K)."], "structure": {"cell": {"a": 5.451}, "sites": [["Ga", "4a", 0, 0, 0], ["P", "4c", 0.25, 0.25, 0.25]], "relaxed_in": "r²SCAN", "starting_structure": "a measured one from the Crystallography Open Database"}, "ground_state": {"method": "r²SCAN", "program": "dft", "energy_above_hull_meV_per_atom": 0, "magnetic_order": "none"}, "run_times": {"this_property": ["HSE06 single point (2 atoms, 5×5×5 k-mesh): 21 s on 16 vCPUs (Intel Xeon).", "HSE06 DFPT permittivity and Born charges with their ground state (2 atoms, 5×5×5 k-mesh, 6×6×6 k-mesh for the field's response in a reduced basis, 3×3×3 k-mesh for the exact exchange in that response): 71 s on 16 vCPUs (Intel Xeon).", "Together these used 25 vCPU-minutes."]}}